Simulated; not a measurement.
{"formula": "Y3Mn2Sb3O14", "space_group": "R-3m", "property": "surface energy and band edges", "of": {"face": "(1 0 -1 1)", "terminations": ["2 O, with O at 0.23 Å beneath it as cut", "2 O, with O at 0.09 Å beneath it as cut"]}, "method": {"name": "r²SCAN+U (U = 1.7 eV on Mn) on a slab", "program": "dft"}, "notes": ["The cut breaks 6.6 Y–O (2.29 to 2.43 Å), 4.4 Mn–O (2.17 to 2.57 Å) and 4.4 Sb–O (1.99 Å) bonds per nm², for the two new faces together.", "The slab's two sides differ, so its energy and stress are their means, and any pair of numbers is in the order of the terminations.", "With a U, the d or f electrons at a face may have several states, and no other was sought.", "The slab is bare and stoichiometric. A learned potential (PET-OMat) chose its cut.", "The values leave out spin–orbit coupling.", "The remaining notes are on the crystal's structure and ground state.", "In our tests on oxides of divalent Mn or Ni, the gap in r²SCAN with a U was mostly too narrow, by up to 1.8 eV.", "r²SCAN+U can choose the wrong magnetic order, or give one to a crystal that really has none."], "caution": "Some of these results are doubtful; see the notes after them.", "values": {"mean_surface_energy_J_per_m2": null, "ionisation_energy_eV": null, "electron_affinity_eV": null}, "structure": {"cell": {"a": 7.39, "c": 17.309}, "sites": [["Y", "9d", 0.5, 0, 0.5], ["Mn", "3a", 0, 0, 0], ["Mn", "3b", 0, 0, 0.5], ["Sb", "9e", 0.5, 0, 0], ["O", "6c", 0, 0, 0.1185], ["O", "18h", 0.1343, 0.8657, 0.6863], ["O", "18h", 0.1521, 0.8479, 0.4449]], "relaxed_in": "r²SCAN+U (U = 1.7 eV on Mn)", "starting_structure": "a calculated one from the Materials Project", "slab": {"atoms": 132, "thickness_A": 18.0, "surface_cell": {"a": 7.18, "b": 12.68, "gamma": 92.0}}}, "ground_state": {"method": "r²SCAN+U", "program": "dft", "energy_above_hull_meV_per_atom": 0, "magnetic_order": "ferrimagnetic", "kind_of_order_is_decided_in_this_method": false}, "notes_on_the_results": {"notes": ["As cut, the slab has an electric field inside, from a polar cut or from charge that passes between its sides, and it wasn't relaxed. Another termination of this face needn't have one. Such a field tilts a slab's levels, and makes its energy depend on its thickness. So its figures are unreliable, and none is given as a value.", "The remaining notes are on the crystal's structure and ground state.", "The magnetic order is undecided, since the lowest states are too close to rank with confidence."], "on_the_method": {"known_error": "None applies, since it gives no value."}}, "run_times": {"this_property": ["The learned potential PET-OMat, first guess at the structure, which DFT may not use (22 atoms): 12 s on 4 vCPUs (Intel Xeon).", "The learned potential PET-OMat, screening and relaxations of candidate slabs, 5 runs: from 69 s (at most 96 atoms, 1 face) to 7.7 min (at most 96 atoms, 8 faces) on 16 vCPUs, summing to 18 min.", "r²SCAN+U single point, 30 runs (spin-polarised): from 21 s (22 atoms, 42 k-points) to 30 min (132 atoms, 40 k-points, cell with vacuum) on 16 vCPUs, summing to 3.7 h.", "r²SCAN+U single point (132 atoms, 40 k-points, spin-polarised, cell with vacuum): 17 min on 32 vCPUs (Intel Xeon).", "r²SCAN+U single point, 2 runs (22 atoms, spin-polarised): 47 s (45 k-points) and 62 s (42 k-points) on 4 vCPUs (Intel Xeon).", "r²SCAN+U relaxation in a fixed cell, 10 runs (spin-polarised, cell with vacuum): from 97 s (66 atoms, 6 k-points, 8 steps) to 27 min (110 atoms, 24 k-points, 11 steps) on 16 vCPUs, summing to 83 min.", "r²SCAN+U single point with band energies, 4 runs (spin-polarised, cell with vacuum): from 9.2 min (110 atoms, 12 k-points, bands at 14 k-points) to 32 min (132 atoms, 40 k-points, bands at 14 k-points) on 16 vCPUs (Intel Xeon), summing to 69 min.", "r²SCAN+U single point with band energies (22 atoms, 3×3×3 k-mesh, bands at 1 k-point, spin-polarised): 18 s on 4 vCPUs (Intel Xeon).", "HSE06 single point, 4 runs (spin-polarised): from 55 s (22 atoms, 3×3×3 k-mesh) to 29 min (88 atoms, 6 k-points, cell with vacuum) on 16 vCPUs (Intel Xeon), summing to 55 min.", "Together these used 129 vCPU-hours.", "These runs were for 7 cuts of its faces together."]}}